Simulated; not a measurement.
{"material": "amorphous Si₀.₇Ti₀.₃O₂ on GaN", "family": "amorphous insulators on GaN and silicon carbide", "design": {"channel": "GaN", "host": "Si", "guest": "Ti", "share": 0.3, "nitrogen": 0}, "what": "one cell of amorphous Si₀.₇Ti₀.₃O₂", "formula": "Ti11O74Si26", "method": "Quenched from the melt with the learned potential PET-MAD, which also gave the vibrations, and relaxed with its cell in r²SCAN (our DFT code). The gap with vibrations is from one snapshot, so its difference from the gap at rest is noisy. A gap is at Γ. It passes over one filled level for every 20 anions, and up to as many empty ones that are spread over fewer than ten atoms. The optical permittivity is from r²SCAN in VASP.", "check_against_measurements": {"summary": "Barriers for holes were compared with 18 photoemission values from three groups, mostly of simple oxides on GaN. A change of insulator within one group's values was 0.63 eV off, against 1.03 eV for predicting no change, but among the metal oxides alone it was hardly better than predicting no change. Barriers for electrons failed the same check (1.6 eV off, no better than no change), and oxynitrides, the interface's own dipole and the other properties are unchecked.", "properties": {"barrier for holes": {"bar": "missed, with an error in a change of 0.63 eV, where 0.5 was allowed and predicting no change gives 1.03", "least_change_taken_as_resolved": "0.65 eV"}}, "failed": {"barrier for electrons": "an error in a change of 1.63 eV, against a bar of 0.50 and 1.60 for predicting no change"}}, "known_limit": "Against 12 measured cases on GaN and SiC, ten of this method's conduction edges were within about 0.8 eV, as often high as low. MgO's was about 3 eV too low, and that of an oxide of Al and Ti 1.5 eV too high. So a change in the barrier for electrons between insulators was no better than predicting none.", "caveats": ["By our own rule, a cell is partly crystallised if its cations' strongest Bragg peak is over half a perfect crystal's. Glassy ones have 0.15 to 0.4 of it, and some lie between.", "The hybrid's gaps of these glasses can miss those of real films by about 2 eV either way. Silica's is 9.9 eV against a measured 8.9 (Afanas'ev and Stesmans, 2000), and MgO's barriers on GaN are 2.3 eV for holes and 0.1 for electrons, against a measured 1.2 and 2.8 (Supardan and colleagues, 2019)."], "quench_ps": 13.8, "partly_crystallised": false, "density_g_cm3": 2.383, "optical_permittivity_zz": 2.594, "gap_ev": {"r2scan": 4.166, "hse06": 5.468, "dielectric_dependent_pbe0": 7.676, "dielectric_dependent_pbe0_with_vibrations": 7.068}, "cations": {"Si": {"anions_around": 4.0, "median_bond_angstrom": 1.62}, "Ti": {"anions_around": 4.636, "median_bond_angstrom": 1.824}}, "largest_force_left_ev_angstrom": 0.035, "structure_from_learned_potential": {"lattice_angstrom": [[11.93, 0.0, 0.0], [0.0, 11.93, 0.0], [0.0, 0.0, 11.93]], "sites_fractional": [["Si", 0.5298, 0.777, 0.9726], ["O", 0.5711, 0.8073, 0.4347], ["O", 0.6919, 0.8246, 0.2473], ["Ti", 0.0718, 0.4677, 0.0602], ["Ti", 0.4387, 0.1442, 0.2705], ["Ti", 0.9019, 0.639, 0.4591], ["Ti", 0.667, 0.6536, 0.5354], ["O", 0.545, 0.4256, 0.3107], ["O", 0.8943, 0.1928, 0.1779], ["O", 0.3392, 0.2005, 0.7788], ["O", 0.378, 0.8512, 0.3405], ["O", 0.2572, 0.5736, 0.8562], ["Si", 0.9986, 0.1324, 0.7555], ["O", 0.5114, 0.3585, 0.6172], ["Si", 0.4322, 0.1182, 0.826], ["O", 0.0226, 0.8211, 0.7338], ["O", 0.3867, 0.5822, 0.6879], ["O", 0.0194, 0.0954, 0.6247], ["O", 0.6289, 0.0968, 0.0057], ["O", 0.7793, 0.6456, 0.8431], ["Ti", 0.4315, 0.3562, 0.0585], ["O", 0.5067, 0.9045, 0.0074], ["O", 0.9735, 0.5116, 0.4187], ["O", 0.9709, 0.603, 0.7401], ["O", 0.2724, 0.7534, 0.1488], ["O", 0.4723, 0.4921, 0.1137], ["Si", 0.284, 0.6502, 0.7417], ["O", 0.9967, 0.7374, 0.1219], ["Si", 0.5107, 0.0344, 0.0362], ["O", 0.3244, 0.3831, 0.951], ["Ti", 0.0299, 0.4276, 0.3093], ["O", 0.0293, 0.169, 0.9998], ["O", 0.1788, 0.4553, 0.3244], ["O", 0.747, 0.2564, 0.8971], ["Si", 0.6353, 0.3048, 0.5942], ["Si", 0.4955, 0.5304, 0.2422], ["O", 0.7262, 0.9606, 0.4302], ["Si", 0.8111, 0.3166, 0.7941], ["Si", 0.0413, 0.6995, 0.6752], ["O", 0.2116, 0.6723, 0.3753], ["O", 0.7924, 0.6467, 0.1627], ["O", 0.1956, 0.5475, 0.0811], ["O", 0.1057, 0.421, 0.9205], ["Si", 0.17, 0.0606, 0.3079], ["O", 0.4216, 0.0001, 0.7612], ["O", 0.8008, 0.8561, 0.7739], ["Si", 0.6724, 0.7066, 0.1804], ["Si", 0.9293, 0.8861, 0.8102], ["O", 0.966, 0.6007, 0.9575], ["O", 0.786, 0.1584, 0.3772], ["O", 0.3007, 0.1026, 0.311], ["Si", 0.1413, 0.0903, 0.5658], ["Si", 0.6385, 0.3376, 0.3476], ["O", 0.9354, 0.7054, 0.3231], ["Si", 0.6941, 0.8411, 0.382], ["O", 0.1639, 0.9252, 0.2872], ["O", 0.1692, 0.6561, 0.6693], ["Si", 0.2218, 0.2415, 0.728], ["O", 0.5409, 0.5702, 0.5107], ["O", 0.4127, 0.7084, 0.9701], ["O", 0.6625, 0.7226, 0.667], ["O", 0.4118, 0.8832, 0.556], ["Ti", 0.3326, 0.911, 0.6788], ["Si", 0.8482, 0.2445, 0.2931], ["O", 0.6007, 0.7802, 0.8575], ["O", 0.994, 0.712, 0.5505], ["O", 0.6768, 0.3592, 0.4754], ["O", 0.5567, 0.3068, 0.9924], ["O", 0.4858, 0.0467, 0.168], ["Si", 0.2675, 0.547, 0.3715], ["Si", 0.8904, 0.5678, 0.8419], ["O", 0.5559, 0.1748, 0.814], ["O", 0.1023, 0.1303, 0.2158], ["O", 0.9097, 0.2339, 0.7558], ["O", 0.3157, 0.4926, 0.4866], ["O", 0.588, 0.6292, 0.253], ["Si", 0.0231, 0.1988, 0.1253], ["O", 0.2271, 0.3773, 0.7463], ["Si", 0.6257, 0.2093, 0.9274], ["Si", 0.7129, 0.7522, 0.7885], ["O", 0.6166, 0.7239, 0.061], ["Si", 0.2307, 0.4367, 0.8689], ["O", 0.7481, 0.3376, 0.2674], ["Si", 0.9223, 0.6566, 0.2008], ["O", 0.6362, 0.1686, 0.569], ["O", 0.1229, 0.0808, 0.4336], ["O", 0.9755, 0.5292, 0.1878], ["O", 0.2102, 0.206, 0.5971], ["Ti", 0.6579, 0.0994, 0.4351], ["O", 0.8595, 0.437, 0.8387], ["O", 0.7234, 0.3373, 0.6923], ["Ti", 0.2467, 0.798, 0.2914], ["O", 0.1201, 0.1813, 0.7944], ["O", 0.9513, 0.0185, 0.8141], ["O", 0.3153, 0.7808, 0.7599], ["O", 0.5729, 0.2145, 0.343], ["O", 0.1451, 0.7423, 0.9562], ["O", 0.0632, 0.3394, 0.1476], ["O", 0.7641, 0.7403, 0.4398], ["Si", 0.4655, 0.8957, 0.4328], ["O", 0.3762, 0.5666, 0.2913], ["O", 0.9568, 0.3017, 0.3519], ["Si", 0.0146, 0.7317, 0.9891], ["O", 0.786, 0.5671, 0.5444], ["O", 0.4074, 0.2629, 0.1776], ["O", 0.5101, 0.0216, 0.402], ["Ti", 0.4362, 0.4898, 0.578], ["O", 0.2131, 0.9863, 0.622], ["O", 0.9413, 0.8287, 0.9332], ["Ti", 0.2685, 0.6762, 0.0216], ["O", 0.415, 0.0973, 0.9606]]}, "structure_after_r2scan": {"lattice_angstrom": [[11.759, -0.09, -0.134], [-0.09, 11.762, 0.185], [-0.134, 0.185, 12.3]], "sites_fractional": [["Si", 0.5336, 0.7767, 0.9707], ["O", 0.5701, 0.8008, 0.432], ["O", 0.6896, 0.8291, 0.2482], ["Ti", 0.0696, 0.4704, 0.0613], ["Ti", 0.4419, 0.1352, 0.2634], ["Ti", 0.9109, 0.6412, 0.4552], ["Ti", 0.6755, 0.6486, 0.5374], ["O", 0.5383, 0.4256, 0.3152], ["O", 0.885, 0.1991, 0.1808], ["O", 0.3404, 0.2036, 0.7803], ["O", 0.3713, 0.847, 0.3464], ["O", 0.2592, 0.5734, 0.8561], ["Si", 0.9956, 0.1312, 0.7474], ["O", 0.5062, 0.3498, 0.6119], ["Si", 0.4319, 0.1176, 0.829], ["O", 0.0178, 0.8265, 0.7315], ["O", 0.3828, 0.5753, 0.6857], ["O", 0.0185, 0.0941, 0.6225], ["O", 0.6274, 0.1052, 0.0159], ["O", 0.7741, 0.6397, 0.8452], ["Ti", 0.4395, 0.356, 0.0534], ["O", 0.5155, 0.9075, 0.9962], ["O", 0.9834, 0.5152, 0.416], ["O", 0.9679, 0.6087, 0.7453], ["O", 0.2676, 0.7661, 0.1478], ["O", 0.4741, 0.4903, 0.1158], ["Si", 0.2863, 0.6475, 0.7425], ["O", 0.9982, 0.7431, 0.1165], ["Si", 0.5093, 0.0339, 0.0371], ["O", 0.324, 0.3798, 0.9537], ["Ti", 0.0326, 0.4303, 0.3083], ["O", 0.0289, 0.1682, 0.0138], ["O", 0.1856, 0.4456, 0.3207], ["O", 0.7541, 0.2503, 0.8925], ["Si", 0.6323, 0.2989, 0.5918], ["Si", 0.494, 0.5301, 0.2397], ["O", 0.7279, 0.9559, 0.4317], ["Si", 0.8112, 0.3142, 0.7888], ["Si", 0.0389, 0.7047, 0.6772], ["O", 0.2045, 0.6672, 0.3658], ["O", 0.7959, 0.6522, 0.1699], ["O", 0.1984, 0.5496, 0.0834], ["O", 0.1043, 0.4225, 0.9285], ["Si", 0.1672, 0.0636, 0.316], ["O", 0.424, 0.001, 0.7631], ["O", 0.7927, 0.8539, 0.771], ["Si", 0.6746, 0.712, 0.1802], ["Si", 0.9232, 0.8854, 0.8061], ["O", 0.9633, 0.5989, 0.9595], ["O", 0.7849, 0.159, 0.3784], ["O", 0.3013, 0.1037, 0.3081], ["Si", 0.1436, 0.0935, 0.5695], ["Si", 0.6347, 0.3375, 0.3509], ["O", 0.946, 0.7138, 0.3212], ["Si", 0.6933, 0.8381, 0.3794], ["O", 0.1558, 0.9269, 0.2965], ["O", 0.1678, 0.6609, 0.6739], ["Si", 0.2195, 0.2427, 0.7323], ["O", 0.5462, 0.5651, 0.5142], ["O", 0.4136, 0.7081, 0.9785], ["O", 0.6628, 0.7135, 0.666], ["O", 0.4185, 0.8868, 0.5551], ["Ti", 0.3408, 0.9112, 0.6764], ["Si", 0.8446, 0.2478, 0.2935], ["O", 0.594, 0.7697, 0.8544], ["O", 0.9946, 0.7159, 0.553], ["O", 0.6741, 0.3561, 0.4757], ["O", 0.5647, 0.3175, 0.9825], ["O", 0.4797, 0.0331, 0.1646], ["Si", 0.2694, 0.5454, 0.3648], ["Si", 0.8891, 0.5669, 0.8437], ["O", 0.5583, 0.1737, 0.8199], ["O", 0.0924, 0.1357, 0.2304], ["O", 0.9099, 0.2366, 0.745], ["O", 0.3192, 0.4963, 0.4804], ["O", 0.5884, 0.6304, 0.248], ["Si", 0.0167, 0.2003, 0.1325], ["O", 0.2189, 0.3786, 0.7548], ["Si", 0.6295, 0.2124, 0.9287], ["Si", 0.7062, 0.7456, 0.7866], ["O", 0.6257, 0.7304, 0.0597], ["Si", 0.2282, 0.4362, 0.8735], ["O", 0.7442, 0.344, 0.2728], ["Si", 0.9289, 0.6644, 0.2035], ["O", 0.6353, 0.1616, 0.568], ["O", 0.1321, 0.0852, 0.4404], ["O", 0.9817, 0.5362, 0.1913], ["O", 0.2082, 0.2129, 0.6041], ["Ti", 0.6586, 0.0955, 0.4375], ["O", 0.8605, 0.4344, 0.8348], ["O", 0.7184, 0.335, 0.6904], ["Ti", 0.2392, 0.7995, 0.2882], ["O", 0.1186, 0.1741, 0.794], ["O", 0.9425, 0.0199, 0.8086], ["O", 0.3263, 0.7785, 0.7579], ["O", 0.5714, 0.2107, 0.3431], ["O", 0.1441, 0.7431, 0.9546], ["O", 0.0571, 0.3437, 0.1502], ["O", 0.7665, 0.7345, 0.4334], ["Si", 0.4648, 0.8909, 0.4329], ["O", 0.3749, 0.5713, 0.2842], ["O", 0.9566, 0.3031, 0.3512], ["Si", 0.0126, 0.7328, 0.9878], ["O", 0.7975, 0.5645, 0.5438], ["O", 0.4204, 0.2551, 0.1669], ["O", 0.5118, 0.0168, 0.3944], ["Ti", 0.435, 0.4875, 0.5784], ["O", 0.217, 0.9878, 0.6253], ["O", 0.9371, 0.8269, 0.9268], ["Ti", 0.2678, 0.6833, 0.0288], ["O", 0.412, 0.096, 0.9595]]}, "run_times": ["r²SCAN and HSE06 on the channel's crystal in our DFT code (4 atoms): 11 s on 16 vCPUs (Intel Xeon).", "melt, quench and vibrations of the glass with PET-MAD, 6 runs (111 atoms): 951 to 2,157 s each on 4 vCPUs (AMD EPYC, Intel Xeon).", "r²SCAN relaxation of the glass in our DFT code, 6 runs (111 atoms): 108 to 285 s each on 16 vCPUs (AMD EPYC).", "levels of the glass in our DFT code, once with HSE06 and twice with dielectric-dependent PBE0, 6 runs (111 atoms): 272 to 908 s each on 16 vCPUs (AMD EPYC, Intel Xeon).", "melt and quench of the insulator on the channel with PET-MAD, 10 runs (297 atoms): 1,196 to 1,668 s each on 16 vCPUs (AMD EPYC).", "r²SCAN relaxation of the stack in our DFT code, 10 runs (387 atoms): 305 to 554 s each on 16 vCPUs (AMD EPYC)."]}